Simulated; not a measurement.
{"formula": "Pb2V5O12", "space_group": "P2/c", "property": "refractive index and optical absorption", "method": {"name": "r²SCAN+U by independent particles, moved to HSE06's gap, without excitons, local fields, phonons or spin–orbit coupling", "program": "dft", "known_error": "We have no test on magnets, and in our tests on 54 other crystals with direct gaps over 1.2 eV, it missed the refractive index measured below the gap by 3% on average."}, "notes": ["In a magnet one shift for all transitions is crude, and those within an ion's own shell, which colour many such crystals, are missing. If p, d or f levels of Pb form a band edge, spin–orbit coupling mixes them, which can brighten a weak or forbidden transition, though not one that parity forbids, and can shrink the spread between polarisations.", "The onsets share the error of HSE06's gap. In our tests on seven magnetic oxides of Ti or V, HSE06's gap was 0.9 to 2.2 eV wider than the measured one.", "The remaining notes are on the crystal's structure and ground state.", "r²SCAN+U can choose the wrong magnetic order, or give one to a crystal that really has none.", "A U can give moments to a compound with one d electron that really has none, as it does the metal SrVO₃, and VO₂, whose ions really pair."], "values": {"refractive_index_at_long_wavelengths": 2.13, "electronic_permittivity": 4.53, "refractive_index_at_589_nm": 2.19, "refractive_index_at_589_nm_by_polarisation": {"nearly perpendicular to the bc plane": 2.1, "at 6° from c": 2.12, "along b": 2.36}, "birefringence_at_long_wavelengths": 0.241, "birefringence_at_589_nm": 0.258, "abbe_number": 23, "onset_of_direct_absorption_at_1_per_μm_eV": 3.39, "onset_above_band_gap_eV": 0.05, "onset_of_direct_absorption_at_10_per_μm_eV": 5.01, "direct_absorption_at_589_nm_per_μm": 0, "efficiency_of_an_ideal_solar_cell_0.5_μm_thick_by_direct_absorption_percent": 1.8}, "structure": {"cell": {"a": 8.35, "b": 5.155, "c": 11.879, "beta": 98.62}, "sites": [["Pb", "4g", 0.2801, 0.349, 0.1782], ["V", "2e", 0, 0.8859, 0.25], ["V", "4g", 0.1514, 0.1243, 0.4738], ["V", "4g", 0.4359, 0.1116, 0.8834], ["O", "2e", 0, 0.5723, 0.25], ["O", "2f", 0.5, 0.0515, 0.25], ["O", "4g", 0.0623, 0.0179, 0.1062], ["O", "4g", 0.1691, 0.4352, 0.4866], ["O", "4g", 0.2125, 0.0088, 0.3294], ["O", "4g", 0.3636, 0.0317, 0.0304], ["O", "4g", 0.4538, 0.424, 0.8664]], "relaxed_in": "r²SCAN+U (U = 1 eV on V)", "starting_structure": "a measured one from the Crystallography Open Database"}, "ground_state": {"method": "r²SCAN+U", "program": "dft", "energy_above_hull_meV_per_atom": 1, "magnetic_order": "antiferromagnetic"}, "notes_on_the_results": {"notes": ["Every transition is moved up by 1.52 eV, which makes the least direct gap 3.35 eV, as in HSE06. That is also its band gap, to within 0.02 eV.", "The transition across r²SCAN+U's least direct gap is weak: its Kane energy 2|p|²/m is 0.04 eV, as a mean over polarisations. The first transition at that point whose mean Kane energy is 1 eV or more lies 2.48 eV higher.", "Some polarisation reaches 1 per μm at 3.35 eV, and at 3.50 eV all of them do, a spread of 0.14 eV. The first polarisation lies at 34° from c and the last at 48° from a, 85° apart.", "Up to 10 eV, the mean ε₂, smoothed by 0.1 eV, has peaks of 0.87 at 3.8 eV and 8.7 at 8.6 eV."]}, "run_times": {"this_property": ["HSE06 single point with band energies (76 atoms, 6 k-points, bands at 1 k-point, spin-polarised): 89 s on 32 vCPUs (AMD EPYC).", "r²SCAN+U single point with independent-particle optics (76 atoms, 48 k-points, 649 bands, k·p interpolation between the k-points, spin-polarised): 7.6 min on 16 vCPUs (AMD EPYC).", "r²SCAN+U single point with independent-particle optics (76 atoms, 48 k-points, 1 k-point for the optics, 205 empty bands, spin-polarised): 5.6 min on 16 vCPUs (AMD EPYC).", "Together these used 4.3 vCPU-hours."]}}